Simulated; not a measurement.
{"what": "Modifying a surface, as before an etch: added H, on bare Si(111), with adatoms and rest atoms (2×2)", "coverage": "2 H atoms in the cell, which is 1.3 per nm², or 1/6 for each (1×1) cell of the unreconstructed face", "series": "The coverage changes, through 2, 4, 6, 8, 12, 16, 18 and 24 in the cell.", "method": "Plane-wave PAW DFT in our DFT code, with a smooth cutoff centred on 570 eV, a Γ-centred 3×3 mesh, a dipole correction, and Gaussian smearing of 0.02 eV, extrapolated to zero. Slabs and gases were relaxed in r²SCAN+rVV10. RPBE, rev-vdW-DF2 and HSE06 are single points on the r²SCAN+rVV10 structures and lattice, and of those only rev-vdW-DF2 has dispersion. The cell keeps the untreated lattice, so a modified layer can be strained. Energies have no zero-point, thermal or spin–orbit terms, and none is a barrier. Each slab's energy had a search for lower electronic states, spin-polarised ones included (a lighter one in HSE06). Each gas is the lowest of a few shapes, in each functional's own lowest spin, which needn't be the measured ground state.", "starting_surface": "H₁₂Si₇₅, over 153.5 Å². The slab was cut from the bulk crystal, with 3 bilayers, adatoms on T4 sites and an H-capped back. The lowest bilayer and its H are held. The (2×2) pattern is a model of the real face's larger 7×7 reconstruction.", "search": "Basin hopping with short anneals, on the learned potentials PET-MAD-XS and PET-MAD-S (1.6), which have no spin, tried 4,014 structures, with the added atoms on the surface, in its bonds and beneath it. The lowest structures with other added elements were also tried here, first on a learned potential. The structure shown was missed by this coverage's own search, and made from the lowest with another element in the added one's place. The surface's own atoms could move, but none was added or lost. A structure didn't count if a molecule had come off (but for a hydride that hydrogen bonds hold), if two like added atoms had bonded, if one lay among the held atoms, or if it stood over 6 Å above the starting top. DFT calculated 9 of them and relaxed 9, with PET-MAD-S choosing the optimiser's steps. DFT ranked them without spin, apart from the few that had a search for lower states, and then tried 6 of the others again with spin. The lowest in this cell needn't be the real surface's form, nor one that it can reach.", "known_errors": "This kind's check against measurements passed for structures, and missed for energies and levels. In r²SCAN+rVV10, 25 bond lengths of adatoms on metals, Si and Ge were off by a mean 1.3% (0.03 Å), and the commonest site was right in all 30 layers, though for I on Ni(100) the lowest structure was a rebuilt one, and not the measured overlayer. It overbound H, O, Cl and I on metals by a mean 12% of the bond to the free atom (0.41 eV in 14 cases, against a mark of 8%), and by 28% in the four with a halogen. On those 14, rev-vdW-DF2 erred by 12% and RPBE by 5%. They take the lowest calculated coverage, which can be below the measured one. In r²SCAN+rVV10, eight changes of a work function, ionisation energy or electron affinity were off by a mean 38% (0.51 eV, against a mark of 25%), and 11 of 12 measured signs were right. The largest error was 87% (2.6 eV), for O on diamond, where the search found a rebuilt layer that the real surface needn't have. No binding energy was checked on a semiconductor. Against nine measured enthalpies of reactions among main-group gases, the bare electronic energies were off by a mean 2% (0.16 eV) in r²SCAN+rVV10, 8% in RPBE, 5% in rev-vdW-DF2 and 2% in HSE06. Against four of tungsten's fluorides, which also lack spin–orbit coupling, r²SCAN+rVV10 overbound by a mean 7% (0.9 eV). Removal energies haven't been checked against measurements, and aren't etch rates. They can jump by several eV between coverages, with how well the hole heals. Of about 1,600 whose remaining atoms another calculation also reached, a fifth were over 10% lower with the rest in its lowest known form. RPBE's removal energies can be far below the others'. In one test each on Si, TiN and HfO₂, relaxing the slabs in RPBE at its own volume raised them by 1, 5 and 19% (up to 0.65 eV), which closed under a fifth of that difference. A second search, twice as hard and from another seed, ended over 0.05 eV a cell above or below the first in 3 of 78 plain overlayers, and in 33 of 76 rebuilt layers. Those 33 differed by a median 3% of the mean reaction energy (0.04 eV), and four by over 10%. On the same structures and one k-point, VASP differed from our DFT code by a mean 0.7% in both 173 reaction energies (0.01 eV) and 100 removal energies (0.03 eV). Lower structures can still have been missed. A rebuilt layer's shift of levels depends on the structure that its search ended in, which all the methods share. In 76 such layers a second search moved it by a mean 22% (0.24 eV) in r²SCAN+rVV10, and by up to 2 eV, with a change of sign. It moved 78 plain overlayers' shifts by a mean 4%, and seven of those by 0.05 to 0.5 eV.", "lowest_structure_in_r²SCAN+rVV10": "Back bonds broken in the cell: 6. Added atoms that lie beneath a neighbour: 0. Atoms other than H, N, O, S and halogens that lie over 1.2 Å from the starting places that they best match: 2 Si (up to 3.8 Å). New bonds among the surface's own atoms: 6 Si–Si.", "reaction_energies_eV (negative is downhill)": [{"reaction": "1/2 H₂(g) → H(surface)", "mean_from_the_starting_surface": {"r²SCAN+rVV10": -1.1, "RPBE": -0.89, "rev-vdW-DF2": -0.92, "HSE06": -1.16}, "methods_on_its_sign": "they agree"}, {"reaction": "H(g) → H(surface)", "mean_from_the_starting_surface": {"r²SCAN+rVV10": -3.43, "RPBE": -3.18, "rev-vdW-DF2": -3.35, "HSE06": -3.42}, "methods_on_its_sign": "they agree"}], "taking_off_an_atom": {"about": "The energy to take one atom of the surface into the gas, alone or with ligands from within 5 Å. PET-MAD-S ranked up to 12 unlike atoms that have enough within that reach, mostly with only their own and the nearest others, and DFT relaxed what the easiest of those left behind. That had no further search, so each value is an upper bound on its reaction's energy in this cell. A lone atom was taken from a modified site. Bonds and moves are net changes, since a like atom can drop into the hole. Only these products were tried.", "from_this_surface": [{"leaves_as": "SiH(g)", "its_unpaired_electrons_in_r²SCAN+rVV10": 1, "energy_eV": {"r²SCAN+rVV10": 5.44, "RPBE": 5.18, "rev-vdW-DF2": 5.6, "HSE06": 5.29}, "methods_on_the_sign": "they agree", "bonds_cut": {"Si–Si": 4, "Si–H": 1}, "its_ligands": "It had none of its 1 ligand, and took 1 from other atoms.", "atoms_tried": 8, "largest_move_of_the_rest_Å": 0.49}, {"leaves_as": "SiH₂(g)", "its_unpaired_electrons_in_r²SCAN+rVV10": 0, "energy_eV": {"r²SCAN+rVV10": 5.6, "RPBE": 5.28, "rev-vdW-DF2": 5.71, "HSE06": 5.47}, "methods_on_the_sign": "they agree", "bonds_cut": {"Si–Si": 4, "Si–H": 2}, "its_ligands": "It had none of its 2 ligands, and took 2 from other atoms.", "atoms_tried": 5, "largest_move_of_the_rest_Å": 0.48}], "from_the_starting_surface": [{"leaves_as": "Si(g)", "its_unpaired_electrons_in_r²SCAN+rVV10": 2, "energy_eV": {"r²SCAN+rVV10": 5.23, "RPBE": 4.85, "rev-vdW-DF2": 5.2, "HSE06": 5.11}, "methods_on_the_sign": "they agree", "bonds_cut": {"Si–Si": 4}, "atoms_tried": 5, "largest_move_of_the_rest_Å": 0.53}]}, "the_modified_layer": {"about": "All in r²SCAN+rVV10, as means over each group. For the surface's own atoms, two numbers are the values before and after the modification. Bonds are judged by distance. A back bond joins two of the starting surface's atoms, other than H and terminal groups, and counts as broken once it's 25% longer or another atom has gone into it. ICOHP (more negative for a stronger covalent bond, and not a bond energy) and the bond order ICOBI come from our DFT code's own, still provisional projection, and compare only between bonds of the same elements. Bader's charges are left out where their basins are in doubt. Löwdin's depend on the projection, and show only trends.", "added_atoms": [{"atoms": "2 H, bonded to 1 Si", "height_over_those_Å": 1.5, "Bader_charge_e": -0.66, "Löwdin_charge_e": -0.04, "H–Si": {"length_Å": 1.495, "ICOHP_eV": -5.95, "ICOBI": 0.94}}], "lowest_and_highest_added_atom_over_the_starting_top_Å": [0.37, 0.37], "mean_distance_to_the_nearest_like_added_atom_Å": {"H": 3.76}, "the_surface's_atoms": [{"atoms": "2 Si, bonded to 1 H of the added atoms", "rise_Å": -0.14, "Bader_charge_e": [0.11, 0.7], "change_of_Löwdin_charge_e": 0.22, "back_bonds_an_atom": {"before": 3.5, "kept": 3.0, "broken": 0.5}, "kept_back_bonds": {"to": "Si", "length_Å": [2.376, 2.371], "ICOHP_eV": [-5.26, -5.42], "ICOBI": [0.919, 0.93]}}], "broken_back_bonds_in_the_cell": 6, "the_cell's_net_and_summed_absolute_moments_μB": {"after": [0.0, 1.5]}}, "levels_eV": {"about": "The edges are the highest filled and lowest empty levels on the mesh, from the vacuum over the top face. The whole slab's are often states of its untreated back, so the upper half's take only levels with a third or more of their weight above about the starting slab's middle, and can jump by 1 eV or more as a level crosses that share. They are a thin slab's, which may be surface states, and aren't the bulk's ionisation energy or electron affinity.", "edges": {"r²SCAN+rVV10": {"before": {"whole_slab": [-5.07, -4.35], "upper_half": [-5.07, -4.35]}, "after": {"whole_slab": [-4.66, -4.37], "upper_half": [-4.66, -4.37]}}, "HSE06": {"before": {"whole_slab": [-5.21, -4.15], "upper_half": [-5.21, -4.15]}, "after": {"whole_slab": [-4.78, -4.23], "upper_half": [-4.78, -4.23]}}}, "rise_of_the_vacuum_level_over_the_held_atoms'_potential": {"r²SCAN+rVV10": -0.07, "RPBE": -0.05, "rev-vdW-DF2": -0.05, "HSE06": -0.05}}, "other_structures": {"others_that_r²SCAN+rVV10_relaxed_to_within_0.01_to_0.2_eV_a_cell": 0, "some_with_other_sites_or_bonds (which needn't be the next lowest)": [{"r²SCAN+rVV10_energy_above_this_one_eV_a_cell": 0.31, "added_atoms": "2 H bonded to 1 Si. Broken bonds of the surface's own: 0."}, {"r²SCAN+rVV10_energy_above_this_one_eV_a_cell": 0.61, "added_atoms": "2 H bonded to 1 Si. Broken bonds of the surface's own: 3. New ones: 3."}]}, "structure": {"about": "Relaxed in r²SCAN+rVV10, in Cartesian Å, and without its 60 deepest atoms.", "cell": [[13.315, 0.0, 0.0], [-6.657, 11.531, 0.0], [0.0, 0.0, 29.0]], "added": ["H 8.87 0.04 12.10", "H 8.87 3.80 12.10"], "others": ["Si -2.20 7.73 11.97", "Si 4.46 7.65 11.97", "Si 1.12 1.92 11.77", "Si 5.58 1.92 10.98", "Si 8.85 0.03 10.60", "Si 8.85 3.81 10.60", "Si 5.47 9.41 10.54", "Si -1.18 5.97 10.54", "Si -4.22 7.71 10.54", "Si 2.44 7.66 10.53", "Si 5.46 5.89 10.52", "Si -1.20 9.49 10.52", "Si -0.97 1.92 10.48", "Si 2.15 3.71 10.46", "Si 2.15 0.13 10.46", "Si 4.47 0.09 9.94", "Si 4.47 3.76 9.94", "Si 7.77 9.59 9.94", "Si 1.11 5.78 9.94", "Si 1.13 9.56 9.91", "Si 7.79 5.82 9.91", "Si -2.20 3.91 9.89", "Si 4.46 11.47 9.89", "Si 7.66 1.92 9.83", "Si 4.46 7.65 9.36", "Si -2.20 7.72 9.36", "Si 1.09 1.92 9.34"]}, "run_times": ["r²SCAN+rVV10 relaxation of the starting surface in our DFT code, with other functionals' single points (87 atoms): 509 s on 16 vCPUs (AMD EPYC).", "r²SCAN+rVV10 relaxations of a gas in our DFT code, with other functionals' single points, 5 runs (1 to 3 atoms): 29 to 682 s each on 8 vCPUs (AMD EPYC).", "r²SCAN+rVV10 relaxations with the treatment undone, in our DFT code (87 atoms): 296 s on 16 vCPUs (AMD EPYC 9755).", "r²SCAN+rVV10 relaxations of the surfaces that products leave behind, in our DFT code, with other functionals' single points, 3 runs (86 to 87 atoms): 1,273 to 18,381 s each on 16 vCPUs (AMD EPYC, Intel Xeon, Intel Xeon 6975P-C).", "HSE06 single points in our DFT code, from r²SCAN+rVV10's states, 3 runs (87 atoms): 41 to 84 s each on one H100.", "basin hopping on the learned potentials PET-MAD-XS and PET-MAD-S (1.6), 2 runs (89 atoms): 849 to 902 s each on 16 vCPUs (AMD EPYC).", "r²SCAN+rVV10 relaxations of a coverage's candidates in our DFT code, with other functionals' single points, 3 runs (89 atoms): 2,000 to 4,708 s each on 16 vCPUs (AMD EPYC, AMD EPYC 9755).", "relaxations with a learned potential, and not DFT, 2 runs (89 atoms): 1 s each on one shared H100."]}